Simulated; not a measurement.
{"formula": "RhO2", "space_group": "P4_2/mnm", "property": "optical response and colour of a metal", "method": {"name": "r²SCAN", "program": "dft", "known_error": "In our tests on 21 metals, its reflectance near 633 nm missed the measured one by 4 percentage points in the median, but by 19 to 28 in copper, TiN and AuAl₂, and in an earlier test by 38 in VN."}, "notes": ["The spectrum is that of independent particles, without local fields or spin–orbit coupling. The free electrons' damping isn't calculated, but taken as 0.1 eV. The transitions between bands are smeared by 0.1 eV, and their lifetimes, which would smooth peaks and dips, are left out.", "A reflectance is a flat surface's at normal incidence, and the colour is that of its mirror reflection in daylight. They and ε are means over polarisations. The film is free-standing and has that mean ε, and the sunlight is AM1.5G. The sphere is far smaller than the wavelength, and a value for a range is a mean over photon energy. The dip is the lowest clear local minimum from 390 to 750 nm, and its place is only rough.", "These are the figures of the magnetic order that is given, and can change much with that order. The plasma energy and colour can be far off if the moments are false.", "The lowest plasmon is taken as the first energy at which ε₁ rises through zero with an ε₂ under 2, or under 5 if that zero is sharp. The strongest peak of energy loss can lie far higher. Over 8 eV ε₁ often grazes zero, so the plasmon can be many eV wide, and another zero could have counted. Its energy hasn't been tested against measurement.", "The remaining notes are on the crystal's structure and ground state.", "Without a U, r²SCAN can turn an insulating oxide or halide with moments into a metal.", "r²SCAN can give a metal moments that are too large, or that the real one lacks, and can choose the wrong order."], "caution": "The crystal's structure or ground state is in some doubt; see the notes after the results.", "values": {"unscreened_plasma_energy_of_free_electrons_eV": 3.11, "least_unscreened_plasma_energy_over_polarisations_eV": 2.93, "polarisation_of_plasmon_and_onset": "none, as they are those of the mean ε", "lowest_plasmon_eV": 10.09, "interband_onset_eV": null, "reflectance_percent": {"450 nm": 37, "550 nm": 26, "633 nm": 22, "650 nm": 23}, "permittivity_at_633_nm": {"ε1": 5.5, "ε2": 3.4}, "dip_in_reflectance": {"wavelength_nm": 630, "reflectance_percent": 22}, "interband_ε2": {"0.5 eV": 15, "0.75 eV": 12, "1 eV": 9.3, "1.25 eV": 11, "1.5 eV": 8.8, "2 eV": 3.4, "3 eV": 8.9, "5 eV": 9.4}, "colour_CIELAB": {"L*": 58, "a*": 0, "b*": -14, "C*": 14}, "sunlight_absorbed_by_an_opaque_piece_percent": 64, "daylight_through_a_10_nm_film_percent": 58, "width_of_hyperbolic_range_eV": 0.0, "absorption_of_a_small_sphere_in_water_um2_per_um3": {"400 to 700 nm": 11, "700 to 1350 nm": 12}, "mean_interband_ε2_from_800_to_2500_nm": 11}, "structure": {"cell": {"a": 4.495, "c": 3.089}, "sites": [["Rh", "2a", 0, 0, 0], ["O", "4f", 0.3063, 0.3063, 0]], "relaxed_in": "r²SCAN", "starting_structure": "a measured one from the Crystallography Open Database"}, "ground_state": {"method": "r²SCAN", "program": "dft", "energy_above_hull_meV_per_atom": 0, "magnetic_order": "ferromagnetic", "kind_of_order_is_decided_in_this_method": false}, "notes_on_the_results": {"notes": ["The free electrons' plasma energy is 3.11 eV (3.2 across c and 2.9 along c). The mean ε₁ first rises through zero at 0.95 eV, but with an ε₂ of 10 that is too damped to count as a plasmon. The lowest zero that is sharp, or has little loss, is the plasmon at 10.09 eV.", "Up to 8 eV, the mean ε₂ of the transitions between bands has local peaks of 10 at 2.8 eV and 10 at 5.3 eV. It is already over 1 at 0.3 eV, the lowest energy that is looked at, so no onset is given. A clear window, in which it stays under 1 just above the plasmon, is looked for only where the plasmon lies under 5 eV.", "At 633 nm, depending on the polarisation, it reflects 25% across c and 18% along c, a contrast of 7 points.", "Between 0.5 and 5 eV, a small sphere of it in water absorbs with its most prominent peak at 1.72 eV, where its cross-section for each volume is 16 μm² per μm³ and ε is −1.9 + 6.2i for the polarisation that absorbs most. By 5 eV that cross-section has risen further, to 34. The sphere's plasmon needs ε₁ near −3.5 and a small ε₂.", "From 5.54 eV to 6.21 eV, ε₁ is negative for one polarisation and positive for another, and that is the widest of several such stretches. But to count as hyperbolic it has to be larger in size than ε₂ in both, and no such range is 0.05 eV wide. Within that stretch it comes nearest at 6.00 eV, where ε is 0.78 + 8.4i across c and −1.0 + 11i along c.", "The remaining notes are on the crystal's structure and ground state.", "The magnetic order is undecided, since the lowest states are too close to rank with confidence.", "The ground state leaves out spin–orbit coupling, which is strong on Rh, and can change or remove the moments, and with them the order and any gap."]}, "run_times": {"this_property": ["r²SCAN single point with independent-particle optics (6 atoms, 1,408 k-points, 32 empty bands, spin-polarised): 10 min on 4 vCPUs (AMD EPYC)."]}}